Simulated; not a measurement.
{"formula": "Sr2Mn2SnO8", "space_group": "C2/m", "property": "lattice thermal conductivity", "of": {"temperature_K": 600}, "method": {"name": "the phonons' Boltzmann equation with three-phonon, four-phonon and isotope scattering but none by spins, and wave-like tunnelling between branches, on forces from r²SCAN+U", "program": "The DFT code, phono3py 4.13 and FourPhonon 1.3, with our own scripts for the force constants", "known_error": "In our test of r²SCAN near 300 K on 44 crystals that are bonded in three dimensions, it lay typically 13% above single crystals' measured values and 50% above polycrystals', and one in ten was off by a factor of 2. None of those was a metal or a magnet, or held hydrogen."}, "notes": ["The crystal is taken as perfectly ordered, and any mixing of its elements on one kind of site, as in a solid solution, would usually lower the conductivity, and greatly if their masses differ widely.", "The conductivity is a mean over directions, for the perfect lattice as it is at 0 K, whether or not that survives to this temperature.", "The force constants were fitted to the forces in 54 randomly displaced supercells, with Born charges found by perturbation theory with PBEsol+U, on the crystal as relaxed in that, with a U of 3.9 eV on Mn.", "The forces are those of the antiferromagnetic state that was calculated, at 0 K. Heat that the spins carry is left out, and so is their scattering of phonons. That scattering would lower the lattice's part, above all where the spins are disordered. In our test at 300 K, MnF₂, MnO and MnTe, and NiO and Fe₂O₃ with a U, came out at 0.7 to 1.4 times their measured conductivities, but Cr₂O₃ at 3.4 times.", "The strongest bonds set the cubic forces' share, which says little of a loosely held atom.", "The carriers' medians are weighted by the heat that each mode carries, and that of the free path needn't be the product of the other two. These medians follow whichever modes still carry the heat, so more scattering can raise them.", "Branches are counted from the lowest at each wavevector.", "The phonons' mesh has 630 wavevectors, and a listed mode's share of the heat is that of all its equivalent wavevectors together. The modes nearest Γ also stand for the longer waves that the mesh misses, so their shares, and those of the lowest frequencies, depend on the mesh.", "Tunnelling between branches is in the conductivity, and is left out of the shares of the heat and of the medians.", "An element's sites are numbered in the order in which the structure lists them.", "The heat capacity and the diffusivity too are the vibrations' alone.", "Wavevectors q are in the reciprocal axes of the conventional cell.", "The values leave out spin–orbit coupling.", "The remaining notes are on the crystal's structure and ground state.", "In our tests on oxides, the gap in r²SCAN with a U missed measured ones by 0.5 eV on average, and was about as often too wide as too narrow.", "r²SCAN+U can choose the wrong magnetic order, or give one to a crystal that really has none."], "values": {"conductivity_W_per_m_K": 5.3, "conductivity_by_axis_W_per_m_K": {"a": 4.5, "b": 4.9, "c": 6.7}, "principal_conductivities_W_per_m_K": [4.4, 4.9, 6.7], "isotopically_pure_conductivity_W_per_m_K": 5.3, "conductivity_in_100_nm_grains_W_per_m_K": 3.9, "conductivity_by_axis_within_one_100_nm_grain_W_per_m_K": {"a": 3.2, "b": 3.9, "c": 4.7}, "frequency_below_which_heat_is_carried_in_100_nm_grains_cm-1": {"50%": 82, "90%": 268}, "percent_of_heat_by_the_lowest_three_branches_in_100_nm_grains": 72, "lattice_thermal_diffusivity_mm2_per_s": 1.9, "isochoric_heat_capacity_MJ_per_m3_K": 2.87, "heat_carriers": {"median_free_path_nm": 27, "median_speed_km_per_s": 3.2, "median_lifetime_ps": 7.3, "percent_of_heat_capacity_that_carries_half_the_heat": 0.83}, "frequency_below_which_heat_is_carried_cm-1": {"50%": 70, "90%": 209}, "percent_of_heat_by_frequency_cm-1": {"0 to 50": 29, "50 to 100": 43, "100 to 150": 14, "150 to 200": 4, "200 to 250": 3, "250 to 300": 2, "300 to 350": 2, "over 350": 4}, "percent_of_heat_by_branch": {"1": 26, "2": 26, "3": 28, "4": 2, "5": 2, "6": 2, "7 to 39": 15}, "modes_that_carry_the_most_heat": [{"branch": 3, "at": "q = (1/5, 0, 0)", "equivalent_wavevectors": 2, "frequency_cm-1": 37, "speed_km_per_s": 6.2, "lifetime_ps": 34, "percent_of_heat": 2.9}, {"branch": 3, "at": "q = (0, 0, 1/9)", "equivalent_wavevectors": 2, "frequency_cm-1": 52, "speed_km_per_s": 6.9, "lifetime_ps": 19, "percent_of_heat": 2.5}, {"branch": 3, "at": "q = (1/5, 0, −1/9)", "equivalent_wavevectors": 2, "frequency_cm-1": 54, "speed_km_per_s": 6.9, "lifetime_ps": 18, "percent_of_heat": 2.3}, {"branch": 3, "at": "q = (1/5, 1/7, −1/9)", "equivalent_wavevectors": 4, "frequency_cm-1": 67, "speed_km_per_s": 5.9, "lifetime_ps": 11, "percent_of_heat": 1.9}, {"branch": 1, "at": "q = (1/5, 1/7, 0)", "equivalent_wavevectors": 4, "frequency_cm-1": 32, "speed_km_per_s": 3.9, "lifetime_ps": 23, "percent_of_heat": 1.8}, {"branch": 3, "at": "q = (0, 1/7, 1/9)", "equivalent_wavevectors": 4, "frequency_cm-1": 71, "speed_km_per_s": 6.1, "lifetime_ps": 9.4, "percent_of_heat": 1.8}, {"branch": 3, "at": "q = (0, 1/7, 0)", "equivalent_wavevectors": 2, "frequency_cm-1": 50, "speed_km_per_s": 5.8, "lifetime_ps": 15, "percent_of_heat": 1.7}, {"branch": 3, "at": "q = (1/5, 1/7, 0)", "equivalent_wavevectors": 4, "frequency_cm-1": 58, "speed_km_per_s": 5.8, "lifetime_ps": 10, "percent_of_heat": 1.7}], "heat_capacity_weighted_anharmonic_linewidth_percent_of_frequency": 2.6, "cubic_forces_at_classical_thermal_displacements_percent_of_harmonic": 20, "four_phonon_percent_of_heat_carrying_phonons_scattering": 5, "tunnelling_percent_of_conductivity": 8}, "structure": {"cell": {"a": 11.716, "b": 5.927, "c": 5.321, "beta": 109.77}, "sites": [["Sr", "4i", 0.2775, 0, 0.3213], ["Mn", "4g", 0, 0.2605, 0], ["Sn", "2c", 0, 0, 0.5], ["O", "4i", 0.0936, 0, 0.9122], ["O", "4i", 0.405, 0, 0.0445], ["O", "8j", 0.0973, 0.2323, 0.368]], "relaxed_in": "r²SCAN+U (U = 1.7 eV on Mn)", "starting_structure": "a calculated one from the Open Quantum Materials Database"}, "ground_state": {"method": "r²SCAN+U", "program": "dft", "energy_above_hull_meV_per_atom": 53, "magnetic_order": "antiferromagnetic"}, "notes_on_the_results": {"notes": ["The direction of the lowest principal value lies 9° from the normal to b and c.", "The conductivity would be 6% higher without four-phonon scattering, and unchanged in the relaxation-time approximation.", "Our own correction for the longest sound waves, which phono3py's mesh samples poorly, gives 12% of the conductivity.", "The grains' walls are taken to scatter every phonon. The conductivity in grains includes 0.42 W/(m K) of tunnelling, which was calculated again with the walls' scattering added to the modes' widths. The values by axis within one grain include tunnelling.", "Tunnelling isn't calculated again for the mean values without four-phonon scattering and with one isotope of each element, but is held at 0.41 W/(m K).", "By the fitted force constants, the lowest optical mode at Γ is 139 cm⁻¹, moving the atoms mostly along b, with 61% of its kinetic energy on Sr, 21% on Mn and 14% on O; and the lowest mode of the waves that double the cell, at the zone-boundary point q = (1, 0, 0), is 63 cm⁻¹, moving the atoms mostly along b, with 32% of its kinetic energy on O (12% on O3 and 10% on O2), 31% on Mn and 30% on Sn. A mode can be low because its atoms are heavy, so these shares needn't show which atom is held most loosely.", "A separate calculation of its harmonic spectrum, by frozen waves, found no imaginary mode at its own wavevectors."]}, "run_times": {"this_property": ["Drawing of randomly displaced supercells: 2 s on 4 vCPUs (AMD EPYC).", "r²SCAN+U single point, 58 runs (spin-polarised): from 9 s (78 atoms, 2 k-points) to 80 s (130 atoms, 6 k-points) on 16 vCPUs, summing to 35 min.", "PBEsol+U single point (26 atoms, 30 k-points, spin-polarised): 15 s on 4 vCPUs (AMD EPYC).", "PBEsol+U single point (26 atoms, 120 k-points, spin-polarised): 17 s on 16 vCPUs (AMD EPYC).", "PBEsol+U relaxation (26 atoms, 30 k-points, spin-polarised, 6 steps): 11 s on 16 vCPUs (AMD EPYC).", "PBEsol+U single point with band energies, 3 runs (26 atoms, 120 k-points, spin-polarised): from 24 s (bands at 40 k-points) to 30 s (bands at 56 k-points) on 16 vCPUs (AMD EPYC), summing to 82 s.", "PBEsol+U DFPT permittivity and Born charges with their ground state (26 atoms, 64 k-points, further k-points of its own for the field's response, spin-polarised): 93 s on 16 vCPUs (AMD EPYC).", "phono3py and FourPhonon, phonon Boltzmann transport with three-phonon scattering and randomly sampled four-phonon processes, after a fit of force constants to given forces (13 atoms, 630 three-phonon q-points): 5.0 min on 16 vCPUs (Intel Xeon).", "Together these used 12 vCPU-hours."]}}